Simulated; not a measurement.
{"material": "amorphous Hf₄₂Si₃₄Al₂₄ oxide", "nominal_atomic_percent": {"Al": 8.33, "Hf": 14.58, "O": 65.28, "Si": 11.81}, "how_its_cells_were_made": "The learned potential PET-MAD-S 1.6 cooled 6 melts of about 100 atoms (starting temperature 3900 to 4500 K) at 85 to 99 K/ps, with its pressure corrected to DFT's, to 45% of their starting temperature, and then to 300 K in a few ps. VASP, in r²SCAN+rVV10 without spin, then relaxed each glass's atoms and volume at 0 K. Springs kept the hot anions from pairing. So fast a quench leaves more disorder than a real glass has, and the composition may really crystallise or unmix.", "cell": "Number 6 of 6. One cell's values scatter about the glass's.", "atoms_in_the_cell": {"Al": 8, "Hf": 15, "O": 66, "Si": 12}, "structure": {"method": "A learned potential's quench, last relaxed in r²SCAN+rVV10 by our DFT code.", "cubic_cell_side_angstrom": 10.887, "positions_angstrom": {"Al": [[5.7, 1.81, 0.48], [3.59, 4.23, 10.72], [6.41, 6.31, 4.58], [0.18, 10.17, 6.48], [9.72, 7.1, 0.17], [2.45, 4.2, 7.64], [1.47, 7.01, 10.74], [8.25, 3.49, 8.49]], "Hf": [[2.97, 9.21, 9.63], [10.5, 5.49, 2.73], [6.21, 0.69, 8.5], [9.96, 1.35, 8.28], [4.98, 6.85, 8.02], [1.51, 7.02, 7.2], [5.36, 3.53, 3.23], [3.58, 6.54, 5.0], [1.79, 9.93, 1.79], [9.84, 2.69, 5.35], [2.66, 1.51, 9.64], [6.73, 8.62, 10.41], [2.24, 1.84, 4.88], [4.49, 8.26, 1.75], [3.31, 10.01, 6.45]], "O": [[1.63, 0.12, 5.8], [6.97, 9.92, 8.98], [6.11, 7.05, 1.01], [3.01, 10.86, 8.36], [9.38, 4.02, 2.17], [2.32, 7.31, 9.18], [9.12, 1.54, 1.57], [4.8, 1.15, 9.87], [2.42, 5.55, 0.41], [4.14, 4.55, 1.75], [8.43, 2.39, 4.04], [2.56, 8.22, 0.73], [9.62, 3.24, 7.3], [3.27, 5.77, 7.16], [3.48, 9.61, 2.67], [6.6, 7.23, 9.09], [10.16, 0.91, 6.34], [10.04, 7.12, 4.06], [0.23, 6.76, 1.18], [4.73, 8.95, 10.63], [10.71, 6.61, 9.62], [1.49, 4.93, 2.78], [6.32, 9.51, 1.72], [7.94, 6.31, 5.43], [4.66, 1.57, 1.87], [2.68, 2.69, 0.61], [10.16, 10.05, 8.18], [10.14, 9.27, 5.35], [0.51, 2.48, 4.3], [5.45, 0.26, 6.66], [0.15, 9.28, 2.78], [5.46, 6.78, 6.12], [8.43, 9.08, 3.32], [3.3, 2.89, 3.41], [2.52, 3.02, 6.39], [6.01, 7.88, 3.65], [6.58, 4.01, 8.58], [3.39, 6.75, 2.84], [3.01, 3.53, 9.14], [5.76, 2.21, 4.68], [4.16, 8.64, 7.97], [8.68, 6.55, 1.47], [3.51, 8.43, 5.34], [9.14, 2.66, 9.92], [9.65, 0.23, 10.28], [2.41, 10.84, 0.04], [0.87, 5.02, 7.99], [6.4, 10.51, 4.24], [6.88, 2.79, 1.96], [4.99, 5.08, 4.45], [1.98, 0.93, 2.55], [10.2, 6.59, 6.92], [6.85, 5.3, 2.93], [0.6, 9.06, 10.36], [4.71, 5.52, 9.74], [8.88, 5.12, 8.8], [3.87, 0.43, 4.85], [7.17, 1.1, 10.71], [0.87, 1.7, 8.85], [8.96, 8.58, 10.4], [1.64, 6.45, 5.34], [7.2, 4.95, 0.15], [10.04, 4.81, 4.81], [1.44, 8.98, 7.14], [5.25, 3.4, 10.76], [7.8, 1.7, 8.03]], "Si": [[5.47, 0.68, 5.04], [10.28, 5.62, 8.36], [8.73, 1.44, 0.03], [3.09, 1.98, 2.03], [10.11, 9.62, 9.75], [8.44, 2.72, 2.47], [9.51, 6.23, 5.41], [6.04, 4.58, 9.96], [2.81, 5.44, 2.03], [9.94, 8.82, 3.85], [7.17, 5.91, 1.46], [6.82, 9.28, 3.26]]}}, "density": {"method": "The volume that VASP's r²SCAN+rVV10 gave after the learned potential's quench.", "known_error": "It was 4% from the measured density (root mean square) in 45 oxide glasses and dense films.", "g_per_cm3": 5.52}, "thermal_conductivity": {"method": "Calculated by the harmonic theory of Allen and Feldman, in r²SCAN+rVV10 without spin, by our plane-wave PAW DFT code. That relaxed the cell's atoms again at its volume, to 0.003 eV/Å, and found its force constants by perturbation theory, at 500 eV and Γ. They were interpolated to 4×4×4 wavevectors, with the long-ranged forces of the Born charges. A mode's diffusivity sums its couplings to the others by the heat flux, and we gave that sum's delta function a Gaussian's standard deviation of 1.3 meV, which is four spacings of the lower half of the modes. The modes have Bose–Einstein statistics, and the structure is frozen at every temperature. Anharmonicity, the long free paths of sound waves, any electrons' heat and a film's interfaces are left out.", "known_error": "It usually reads low, and it failed its check on films. For about 55 bulk oxide glasses at room temperature, it gave a median 0.8 of the measured value, and 0.65 to 1.1 for eight in ten. About a quarter of those were measured as diffusivities, which we multiplied by our own heat capacities. For 19 oxide and nitride films the median was 0.8 too, but that range was 0.5 to 1.6, and it predicted the changes between one laboratory's films no better than assuming none. In–Zn and In–Ga–Zn oxides read 0.45 to 0.75, and no oxide of Hf or Zr could be checked. Other temperatures are nearly unchecked, and the cold values can be much lower still, as Si₃N₄'s was at 100 K.", "at_300_k_w_per_m_k": 0.693, "along_x_y_and_z_at_300_k_w_per_m_k": [0.721, 0.668, 0.69], "by_temperature_w_per_m_k": {"100 K": 0.326, "150 K": 0.457, "200 K": 0.558, "250 K": 0.635, "300 K": 0.693, "400 K": 0.771, "500 K": 0.818, "600 K": 0.848}}, "dielectric_response": {"method": "Perturbation theory in r²SCAN+rVV10 by our DFT code, on a shifted 2×2×2 mesh, with the ions' part from the harmonic modes at Γ. One soft mode can dominate that part in a cell.", "known_error": "These weren't themselves checked against measurements. In 356 oxide cells both constants were a median 2% above those of a method in VASP, whose static constant erred by about 25% against measured oxides. That one was 1.6 to 1.8 times too high for five of nine films with much La or Zr, and only 0.4 to 0.6 of the four highest measured constants, those of Nb₂O₅, SrTa₂O₆, LaLuO₃ and a bismuth borate.", "electronic_dielectric_constant": 3.15, "static_dielectric_constant": 10.1, "mean_born_charges_e": {"Al": 3.0, "Hf": 4.51, "O": -2.01, "Si": 3.41}}, "run_times": ["r²SCAN+rVV10 relaxation, perturbation theory with a field and Allen–Feldman sums in our DFT code (101 atoms): 585 s on 16 vCPUs (AMD EPYC)."]}